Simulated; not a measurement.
{"material": "amorphous Si₆₅H₂₂N₇C₆ at 2.010 g/cm³", "nominal_atomic_percent": {"C": 6.0, "H": 22.0, "N": 7.0, "Si": 65.0}, "how_its_cells_were_made": "Learned potentials (NEPs) cooled 6 melts of about 117 atoms (starting temperature 2300 to 2600 K) at 5 to 20 K/ps, at the stated density. Of several coolings of each, the amorphous one of lowest energy was annealed by the learned potential PET-MAD. The amorphous ones were 5 from NEP89 and 1 from the NEP fitted to PBEsol. VASP, in r²SCAN+rVV10 without spin, then relaxed each glass's atoms at 0 K. Springs hindered gas molecules from forming while it was hot. The density is an input. So fast a quench leaves far more dangling bonds than a real film has, and the composition may really crystallise or unmix.", "caution": "Some of these results are doubtful; see the notes after them.", "remarks": ["Some of these results are doubtful; see the notes after them."], "cell": "Number 5 of 6. One cell's values scatter about the glass's.", "atoms_in_the_cell": {"C": 7, "H": 26, "N": 8, "Si": 76}, "structure": {"method": "A learned potential's quench, last relaxed in r²SCAN+rVV10 by our DFT code.", "cubic_cell_side_angstrom": 12.487, "positions_angstrom": {"C": [[9.44, 0.14, 3.62], [9.15, 7.49, 8.77], [8.45, 4.19, 10.3], [7.72, 7.76, 2.02], [9.49, 6.73, 7.64], [4.18, 6.75, 12.06], [7.46, 10.79, 2.23]], "H": [[5.56, 5.4, 9.57], [8.69, 9.22, 0.01], [10.15, 7.0, 3.08], [9.53, 4.19, 10.17], [8.13, 7.74, 1.01], [6.47, 10.86, 11.87], [8.11, 3.17, 10.49], [9.78, 5.7, 7.87], [4.04, 7.19, 2.17], [9.0, 0.54, 2.69], [7.82, 0.11, 11.1], [8.56, 3.03, 0.95], [3.88, 5.79, 0.01], [7.96, 4.55, 9.39], [7.17, 6.83, 2.19], [11.2, 5.73, 0.12], [10.84, 8.56, 1.05], [8.12, 3.16, 7.1], [7.28, 0.53, 0.73], [3.48, 8.88, 3.1], [9.09, 6.88, 9.68], [5.25, 4.01, 12.1], [8.12, 10.69, 1.35], [5.96, 6.18, 7.67], [5.22, 6.62, 11.72], [8.17, 4.82, 11.14]], "N": [[5.96, 8.89, 3.92], [5.33, 9.16, 1.02], [2.97, 5.39, 9.86], [9.76, 9.58, 3.2], [7.92, 10.56, 5.16], [6.36, 8.56, 6.67], [4.98, 11.9, 1.21], [8.38, 7.83, 4.87]], "Si": [[11.11, 0.12, 11.71], [6.52, 9.17, 2.27], [0.5, 6.22, 2.64], [2.53, 1.86, 11.54], [12.37, 11.24, 10.26], [4.27, 9.2, 4.32], [0.8, 3.71, 11.67], [5.17, 10.61, 0.05], [2.16, 9.28, 0.32], [2.3, 2.72, 8.45], [2.53, 5.54, 5.57], [7.14, 9.01, 5.22], [9.57, 6.95, 5.78], [11.55, 4.43, 3.62], [1.43, 4.54, 9.6], [5.87, 11.86, 7.83], [5.21, 3.54, 1.03], [11.59, 2.35, 12.3], [5.51, 7.02, 6.54], [7.39, 3.18, 1.87], [7.68, 4.64, 3.66], [0.19, 5.77, 0.34], [9.12, 11.22, 8.34], [4.03, 8.01, 0.92], [12.3, 9.18, 7.23], [9.09, 11.96, 10.66], [0.52, 6.35, 8.48], [11.15, 9.53, 2.15], [11.25, 7.84, 8.81], [3.55, 11.39, 4.49], [1.58, 11.1, 1.67], [9.34, 2.85, 6.26], [3.85, 2.17, 5.78], [1.63, 2.83, 2.64], [1.96, 8.3, 7.83], [11.43, 11.15, 8.09], [0.92, 7.68, 11.64], [1.7, 1.99, 4.78], [11.78, 2.58, 2.16], [3.07, 6.98, 10.57], [3.35, 10.4, 11.05], [5.21, 3.16, 4.22], [5.99, 9.49, 8.16], [2.29, 4.96, 3.32], [0.26, 8.46, 3.5], [6.76, 1.6, 3.46], [11.79, 7.72, 5.48], [8.71, 10.9, 3.62], [4.16, 2.29, 9.89], [3.93, 12.46, 6.6], [3.79, 8.85, 9.28], [12.48, 3.48, 5.61], [5.85, 5.57, 4.55], [11.36, 2.57, 7.46], [8.47, 1.08, 4.99], [8.24, 9.15, 9.15], [3.35, 7.68, 5.97], [0.35, 12.48, 4.79], [2.04, 12.25, 10.31], [9.25, 9.67, 11.2], [11.24, 0.51, 3.19], [4.38, 4.52, 9.28], [4.5, 4.92, 2.77], [1.98, 0.46, 7.98], [9.61, 4.75, 4.87], [3.34, 2.01, 1.27], [1.42, 10.53, 3.96], [3.58, 12.34, 2.15], [9.06, 7.99, 3.27], [6.53, 12.35, 1.84], [0.35, 5.73, 6.26], [12.29, 0.45, 6.99], [3.65, 4.06, 7.07], [7.76, 11.81, 6.42], [11.58, 9.06, 10.83], [11.8, 11.66, 1.32]]}}, "density": {"method": "It's an input.", "g_per_cm3": 2.01}, "pressure": {"method": "The static pressure at that density, in r²SCAN+rVV10 by our DFT code.", "known_error": "It was within 1.5 GPa of VASP's in 19 films. It depends on the quench, and isn't a prediction of a deposited film's stress.", "gpa": -0.1}, "thermal_conductivity": {"method": "Calculated by the harmonic theory of Allen and Feldman, in r²SCAN+rVV10 without spin, by our plane-wave PAW DFT code. That relaxed the cell's atoms again at its volume, to 0.003 eV/Å, and found its force constants by perturbation theory, at 500 eV and the k-point (¼, ¼, ¼). They were interpolated to 4×4×4 wavevectors. The long-ranged forces of the Born charges are left out in this cell, where the filled and empty levels at that k-point, which may be a defect's, lie within 0.5 eV, and the levels there are smeared by 0.05 eV. A mode's diffusivity sums its couplings to the others by the heat flux, and we gave that sum's delta function a Gaussian's standard deviation of 1.2 meV, which is four spacings of the lower half of the modes. The modes have Bose–Einstein statistics, and the structure is frozen at every temperature. Anharmonicity, the long free paths of sound waves, any electrons' heat and a film's interfaces are left out.", "known_error": "It failed its check, and can read far too low. For 17 films of silicon nitride, silicon and carbon at room temperature, it gave a median 0.7 of the measured value, and 0.4 to 1.0 for eight in ten. It told them apart no better than one constant does. Hydrogenated silicon came out at a third of the measured value, and a bulk diamond-like carbon at under a tenth. Three carbon films read 0.8 to 1.5 at room temperature, and 0.4 to 0.9 at 100 K.", "at_300_k_w_per_m_k": 0.507, "along_x_y_and_z_at_300_k_w_per_m_k": [0.489, 0.561, 0.472], "by_temperature_w_per_m_k": {"100 K": 0.309, "150 K": 0.401, "200 K": 0.455, "250 K": 0.487, "300 K": 0.507, "400 K": 0.531, "500 K": 0.542, "600 K": 0.549}}, "notes_on_the_results": {"caution": ["Some or all of this glass's cells have partly unmixed, into domains about as wide as a cell. So the values can depend on the cell's size, and needn't be a uniform glass's."], "remarks": ["The cells together hold free molecules, which a real film might lose: 9 CH4."]}, "run_times": ["r²SCAN+rVV10 relaxation, perturbation theory and Allen–Feldman sums in our DFT code (117 atoms): 1,849 s on 16 vCPUs (AMD EPYC)."]}